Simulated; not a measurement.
{"formula": "NiAuO2", "space_group": "R-3m", "property": "optical response and colour of a metal", "method": {"name": "r²SCAN+U (U = 2.4 eV on Ni)", "program": "dft", "known_error": "In our tests on 21 metals, its reflectance near 633 nm missed the measured one by 4 percentage points in the median, but by 19 to 28 in copper, TiN and AuAl₂, and in an earlier test by 38 in VN."}, "notes": ["The spectrum is that of independent particles, without local fields or spin–orbit coupling. The free electrons' damping isn't calculated, but taken as 0.1 eV. The transitions between bands are smeared by 0.1 eV, and their lifetimes, which would smooth peaks and dips, are left out.", "A reflectance is a flat surface's at normal incidence, and the colour is that of its mirror reflection in daylight. They and ε are means over polarisations. The film is free-standing and has that mean ε, and the sunlight is AM1.5G. The sphere is far smaller than the wavelength, and a value for a range is a mean over photon energy. The dip is the lowest clear local minimum from 390 to 750 nm, and its place is only rough.", "r²SCAN+U puts the filled d bands of Au too high, so any transitions from them begin too low, in a true metal by some tenths of an eV. These are the figures of the magnetic order that is given, and can change much with that order. The plasma energy and colour can be far off if the moments are false.", "The lowest plasmon is taken as the first energy at which ε₁ rises through zero with an ε₂ under 2, or under 5 if that zero is sharp. The strongest peak of energy loss can lie far higher.", "The remaining notes are on the crystal's structure and ground state.", "r²SCAN+U can choose the wrong magnetic order, or give one to a crystal that really has none."], "caution": "The crystal's structure or ground state is in some doubt; see the notes after the results.", "values": {"unscreened_plasma_energy_of_free_electrons_eV": 4.4, "least_unscreened_plasma_energy_over_polarisations_eV": 3.37, "polarisation_of_plasmon_and_onset": "across c", "lowest_plasmon_eV": 1.82, "interband_onset_eV": null, "width_of_clear_window_above_plasmon_eV": 0.0, "reflectance_percent": {"450 nm": 22, "550 nm": 16, "633 nm": 11, "650 nm": 13}, "permittivity_at_633_nm": {"ε1": 1.5, "ε2": 2.1}, "dip_in_reflectance": {"wavelength_nm": 620, "reflectance_percent": 11}, "interband_ε2": {"0.5 eV": 12, "0.75 eV": 5.7, "1 eV": 9.6, "1.25 eV": 3.6, "1.5 eV": 2.1, "2 eV": 1.9, "3 eV": 5.0, "5 eV": 8.3}, "colour_CIELAB": {"L*": 45, "a*": -1, "b*": -14, "C*": 14}, "sunlight_absorbed_by_an_opaque_piece_percent": 54, "daylight_through_a_10_nm_film_percent": 75, "width_of_hyperbolic_range_eV": 0.0, "absorption_of_a_small_sphere_in_water_um2_per_um3": {"400 to 700 nm": 12, "700 to 1350 nm": 25}, "mean_interband_ε2_from_800_to_2500_nm": 6.0}, "structure": {"cell": {"a": 2.98, "c": 18.051}, "sites": [["Ni", "3a", 0, 0, 0], ["Au", "3b", 0, 0, 0.5], ["O", "6c", 0, 0, 0.3892]], "relaxed_in": "r²SCAN+U (U = 2.4 eV on Ni)", "starting_structure": "a calculated one from the Materials Project"}, "ground_state": {"method": "r²SCAN+U", "program": "dft", "energy_above_hull_meV_per_atom": 0, "magnetic_order": "ferromagnetic", "kind_of_order_is_decided_in_this_method": false}, "notes_on_the_results": {"notes": ["The free electrons' plasma energy is 4.40 eV (4.8 across c and 3.4 along c). The plasmon is given for light polarised across c, where the crystal conducts best. With the transitions between bands, the lowest plasmon lies at 1.82 eV, where that polarisation's ε₁ rises through zero and ε₂, with the free electrons' part, is 1.9. By axis, the lowest plasmons are: 1.82 eV across c and none under 8 eV (a zero at 0.80 eV is too damped) along c.", "Up to 8 eV, the mean ε₂ of the transitions between bands has local peaks of 10 at 1.0 eV, 6.4 at 3.2 eV and 8.7 at 4.8 eV. For light polarised across c, the ε₂ of the transitions between bands is already over 1 at 0.3 eV, the lowest energy that is looked at, so no onset is given. It is over 1 at the plasmon, so no clear window, in which it would stay under 1, opens there.", "Between 0.5 and 5 eV, a small sphere of it in water absorbs with its most prominent peak at 1.56 eV, where its cross-section for each volume is 69 μm² per μm³ and ε is −3.5 + 2.1i for the polarisation that absorbs most. The sphere's plasmon needs ε₁ near −3.5 and a small ε₂.", "From 4.98 eV to 6.01 eV, ε₁ is negative for one polarisation and positive for another, and that is the widest of several such stretches. But to count as hyperbolic it has to be larger in size than ε₂ in both, and no such range is 0.05 eV wide. Within that stretch it comes nearest at 5.82 eV, where ε is −2.0 + 4.4i across c and 5.3 + 12i along c.", "The remaining notes are on the crystal's structure and ground state.", "The magnetic order is undecided, since the lowest states are too close to rank with confidence.", "The crystal comes out as a metal with its U, which suits insulators: a U favours moments, and an order of charges or orbitals that would open a gap can be missed."]}, "run_times": {"this_property": ["r²SCAN+U single point with independent-particle optics (4 atoms, 5,324 k-points, 47 bands, k·p interpolation between the k-points, spin-polarised): 37 s on 16 vCPUs (AMD EPYC)."]}}